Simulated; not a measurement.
{"series": "dissociative adsorption, as the site changes (reaction: CBr₄(g) → CBr₃* + Br*; crystal: AlN; face: (10-10); cover of the other sites: none)", "what_changes": "the site", "about": "These values are gathered from the members' own records, and the series may have further members that aren't given here. A pair of members is compared in the methods that have both. The methods disagree on it if two put it in opposite orders, each by more than any stated margin, and it's otherwise too close to tell if one is within that margin. Signs are counted likewise. A percentage is null where the mean size is within the margin. Agreement between methods doesn't show that they're right.", "quantities": [{"quantity": "the adsorption energy, in eV", "methods_and_checks": ["Plane-wave PAW DFT on slabs in VASP 6.6.1, with no zero-point terms. A learned potential proposed the structures, r²SCAN+rVV10 converged them, and any other method is a single point on those. This sort of step missed our check against measurements. Against 3 measured activation energies of hydrides' and HCl's sticking on Si(001) and Ge(001), with zero-point terms added and the lowest of our mechanisms for each, r²SCAN+rVV10 was off by 0.33 eV on average (98% of their mean size), and too low in each. On the same structures the error was 0.26 eV (77%) in HSE06-D3(BJ), 0.21 eV (62%) in rev-vdW-DF2, 0.19 eV (57%) in RPBE. An apparent activation energy of sticking is only a rough measure of the saddle's energy from the gas. These checks, and any counts of repeated searches, are from calculations in our DFT code, another code. On our DFT code's structures for 81 cases, VASP's barriers and energies differed from that code's by a mean 0.016 eV in r²SCAN+rVV10 (1.4% of their mean size), by 0.009 eV or less in HSE06-D3(BJ) and RPBE (under 1%), and by 0.031 eV in rev-vdW-DF2 (3%). In the 38 quickest of 64 cases that were repeated whole, r²SCAN+rVV10's values differed by a median 0.013 eV (1%). But three of those searches ended with another path or site, and had values up to fourfold, or 1.5 eV, apart. RPBE has no dispersion term, so can put a state that dispersion binds, as it does a large adsorbed molecule, far too high. The methods' agreement is therefore also counted without it."], "members": [{"member": "at two bonded surface atoms (bare Al and bare N)", "note": "Its own record lists a doubt.", "r²SCAN+rVV10": -1.31, "HSE06-D3(BJ)": -1.42, "rev-vdW-DF2": -1.31, "RPBE": -0.3}, {"member": "at two top atoms that face each other across a trough (bare Al and bare N)", "note": "Its own record lists a doubt. In its lowest product a bond of the surface's own has opened. In its lowest product a fragment is also bonded to a further atom of the surface, and other members may have missed such a form. Its reaction energy is for the product in which CBr₃ goes to the Al atom and Br to the N atom, and its other values are for a path on which CBr₃ goes to the N atom and Br to the Al atom.", "r²SCAN+rVV10": -1.3, "HSE06-D3(BJ)": -1.42, "rev-vdW-DF2": -1.3, "RPBE": -0.28}], "agreement": {"margin": 0.03, "all methods but RPBE": {"on_each_member's_sign": {"agree": 2, "disagree": 0}, "on_each_pair's_order": {"agree": 0, "disagree": 0, "too_close_to_tell": 1}}, "all methods": {"on_each_member's_sign": {"agree": 2, "disagree": 0}, "on_each_pair's_order": {"agree": 0, "disagree": 0, "too_close_to_tell": 1}}, "HSE06-D3(BJ) against r²SCAN+rVV10": {"on_each_member's_sign": {"agree": 2, "disagree": 0}, "on_each_pair's_order": {"agree": 0, "disagree": 0, "too_close_to_tell": 1}, "mean_difference": -0.115, "mean_absolute_difference_as_percent_of_the_mean_size": 8.8, "mean_absolute_difference_in_changes_between_members_as_percent_of_their_mean_size": null}, "rev-vdW-DF2 against r²SCAN+rVV10": {"on_each_member's_sign": {"agree": 2, "disagree": 0}, "on_each_pair's_order": {"agree": 0, "disagree": 0, "too_close_to_tell": 1}, "mean_difference": 0.0, "mean_absolute_difference_as_percent_of_the_mean_size": 0.0, "mean_absolute_difference_in_changes_between_members_as_percent_of_their_mean_size": null}, "RPBE against r²SCAN+rVV10": {"on_each_member's_sign": {"agree": 2, "disagree": 0}, "on_each_pair's_order": {"agree": 0, "disagree": 0, "too_close_to_tell": 1}, "mean_difference": 1.02, "mean_absolute_difference_as_percent_of_the_mean_size": 77.8, "mean_absolute_difference_in_changes_between_members_as_percent_of_their_mean_size": null}}}]}